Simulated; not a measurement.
{"material": "bilayer MnI₂", "family": "bilayers of layered halides, oxides and other crystals", "design": {"layer": "MnI2"}, "joint": "bilayer MnI₂", "method": "Two layers in vacuum, at 0 K, with their atoms and lattice relaxed in r²SCAN+rVV10 (PAW, 500 eV, and 700 eV for the lattice). They are also pressed up to 1.2 Å closer and relaxed again, and the lower minimum is kept. Stiffnesses are those between the layers' centres of mass, with each plane of atoms free to move as a whole, and that for shear is the mean of two directions. The parted layers keep the joint's lattice. Where a crystal has two unlike gaps that alternate, only one is calculated. Band gaps are found on a k-mesh, where any spin–orbit shift is r²SCAN's, and any shift to HSE06 is interpolated from a mesh that may be coarser. Energies and forces have no spin–orbit coupling or dipole correction. No other stacking, magnetic order or charge-density wave is sought.", "check_against_measurements": {"summary": "The gap was compared with those of 43 bulk crystals (Crystallography Open Database), 36 of them with halogens outermost. On the 40 that gave a value it was 0.02 Å too wide on average, and 0.11 Å off in a change between two of them, against 1.0 Å for predicting none. Only three had gaps under 2 Å, which came out about 0.16 Å too narrow, and without them the error is 0.09 Å against 0.46. All but one had at most 8 atoms in a layer's cell, as only half of the list does. The comparison leaves out hydroxides, which are unchecked, and five layers with pnictogens outermost that had been compared earlier, one of which was 1.1 Å wider than its bulk crystal. The stiffnesses were compared with 13 crystals' each, nearly all from a bulk crystal's elastic constants or vibrations, which needn't be a bilayer's. A change in the shear stiffness was off by a factor of 2.3, against 2.7 for predicting none, and one in the normal stiffness by a factor of 2.6, which is no better than predicting none. Without that same pnictogen the factors are 1.5 and 1.9. The work of separation is unchecked.", "properties": {"gap between the layers": {"bar": "met", "least_change_taken_as_resolved": "0.35 Å"}}, "failed": {"normal stiffness": "an error in a change of 0.96 in the logarithm, against a bar of 0.25 and 0.88 for predicting no change"}}, "start": "The layers began as they lie in a crystal whose cell was measured, of space group 164 (the Crystallography Open Database's entry 9009110; Wyckoff, Crystal Structures, volume 1, 1963). Their gap began at 3.41 Å. Once relaxed, they were pressed 1.2 Å closer and relaxed again, which led to the same energy, within 0.002 J/m².", "spins": "The spins began parallel. In one layer as it began, they lower the cell's energy by 3.91 eV. The cell's moment is 10.00 μB.", "k_mesh": [15, 15], "values": {"normal_stiffness_GPa_per_nm": 35.1, "breathing_mode_per_cm": 23.8, "breathing_mode_share_of_rigid_motion": 1.0, "shear_stiffness_GPa_per_nm": 8.8, "shear_modes_per_cm": [11.9, 11.9], "gap_between_outermost_nuclei_angstrom": 3.532, "nearest_atoms": "I–I", "nearest_distance_angstrom": 4.26, "work_of_separation_J_per_m2": 0.201, "rigid_pull_angstrom_and_J_per_m2": [[-0.3535, 0.0327], [-0.1735, 0.0066], [0.0065, 0.0], [0.1865, 0.0054], [0.3665, 0.0176], [0.5465, 0.0331], [0.7265, 0.0497], [0.9065, 0.0661], [1.0865, 0.0813]], "one_layer_as_it_lies_in_the_joint": {"method": "HSE06 without spin–orbit coupling", "band_gap_eV": 3.22}, "bilayer": {"method": "HSE06 without spin–orbit coupling", "band_gap_eV": 3.17}}, "structure_before_relaxing": {"lattice_angstrom": [[4.16, 0.0, 0.0], [-2.08, 3.6027, 0.0], [0.0, 0.0, 25.92]], "symbols": ["Mn", "I", "I", "Mn", "I", "I"], "positions_angstrom": [[0.0, 0.0, 9.55], [2.08, 1.201, 7.845], [0.0, 2.402, 11.255], [0.0, 0.0, 16.37], [2.08, 1.201, 14.665], [0.0, 2.402, 18.075]], "layer": [0, 0, 0, 1, 1, 1]}, "structure": {"lattice_angstrom": [[4.1196, 0.0, 0.0], [-2.0598, 3.5676, 0.0], [0.0, 0.0, 25.92]], "symbols": ["Mn", "I", "I", "Mn", "I", "I"], "positions_angstrom": [[0.0, 0.0, 9.529], [2.06, 1.189, 7.868], [0.0, 2.378, 11.191], [0.0, 0.0, 16.384], [2.06, 1.189, 14.723], [0.0, 2.378, 18.046]], "layer": [0, 0, 0, 1, 1, 1]}, "run_times": ["r²SCAN+rVV10 single points (3 atoms): 19 s on 4 vCPUs (Intel Xeon).", "r²SCAN+rVV10 single points (3 atoms): 11 s on 16 vCPUs (AMD EPYC).", "r²SCAN+rVV10 relaxation of the lattice in the DFT code, 2 runs (6 atoms): 45 to 76 s each on 16 vCPUs (AMD EPYC).", "r²SCAN+rVV10 relaxation, 3 runs (3 to 6 atoms): 6 to 10 s each on 16 vCPUs (AMD EPYC, Intel Xeon).", "r²SCAN+rVV10 single points, 13 runs (6 atoms): 14 to 269 s each on 16 vCPUs (AMD EPYC, Intel Xeon).", "r²SCAN+rVV10 band edges, 4 runs (3 to 6 atoms): 6 to 21 s each on 16 vCPUs (AMD EPYC, Intel Xeon).", "HSE06 band edges, 2 runs (3 to 6 atoms): 195 to 334 s each on 16 vCPUs (Intel Xeon)."]}